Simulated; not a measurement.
{"formula": "Ba2Ca3Si7", "space_group": "P-62m", "property": "electric field gradients and quadrupole couplings", "method": {"name": "r²SCAN", "program": "dft", "known_error": "In our tests on 74 crystals, 83 quadrupole couplings of various elements lay typically 10% from the measured ones, and within 25% four times in five, though small ones can be far off."}, "notes": ["The gradients are for atoms at rest. Vzz is the tensor's principal value of largest size. A coupling is the size of eQVzz/h, for the isotope's tabulated quadrupole moment Q (Stone, IAEA, INDC(NDS)-0833, 2021). A site's number counts its element's sites in the structure's order."], "caution": "Some of these results are doubtful; see the notes after them.", "structure": {"cell": {"a": 9.163, "c": 4.077}, "sites": [["Ba", "2c", "1/3", "2/3", 0], ["Ca", "3g", 0.2511, 0, 0.5], ["Si", "1a", 0, 0, 0], ["Si", "3f", 0.7409, 0, 0], ["Si", "3g", 0.5972, 0, 0.5]], "relaxed_in": "r²SCAN", "starting_structure": "a calculated one, made by putting other elements into a structure from the Materials Project or the Crystallography Open Database and relaxing it with the learned potential PET-OMat"}, "values": {"sites": {"Ba": {"Vzz_1e21_V_per_m2": -4.06, "asymmetry": 0.0, "Vzz_axis": "along c", "isotope": "137Ba", "quadrupole_coupling_size_MHz": 23.2, "highest_NQR_line_MHz": 11.6}, "Ca": {"Vzz_1e21_V_per_m2": 0.36, "asymmetry": 0.75, "isotope": "43Ca", "quadrupole_coupling_size_MHz": 0.357, "highest_NQR_line_MHz": 0.072}, "Si1": {"Vzz_1e21_V_per_m2": -5.2, "asymmetry": 0.0}, "Si2": {"Vzz_1e21_V_per_m2": -3.23, "asymmetry": 0.02}, "Si3": {"Vzz_1e21_V_per_m2": -3.52, "asymmetry": 0.9}}}, "ground_state": {"method": "r²SCAN", "program": "dft", "energy_above_hull_meV_per_atom": 3, "magnetic_order": "none"}, "notes_on_the_results": {"notes": ["At Ca, Si1, Si2 and Si3, a coarser mesh of k-points may change the gradient by up to a quarter, or by 0.04 × 10²¹ V/m² where it is small.", "Where the asymmetry is near 1, Vzz's sign and axis say little."]}, "run_times": {"this_property": ["r²SCAN single point with electric field gradients (12 atoms, 784 k-points): 9 s on 16 vCPUs (AMD EPYC).", "r²SCAN single point with electric field gradients (12 atoms, 432 k-points): 24 s on 4 vCPUs (AMD EPYC).", "Together these used 4.0 vCPU-minutes."]}}